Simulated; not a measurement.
{"formula": "Mg7Al", "space_group": "I4/mmm", "property": "Bader charges", "method": {"name": "r²SCAN, with Bader's analysis of the density", "program": "our DFT code", "known_error": "In our tests on over 100 crystals, our DFT code's and VASP's mean charges of an element differed by 0.01 e in the median, and by about 0.3 e at most, in perchlorates, where our DFT code's match a calculation with all the electrons."}, "notes": ["Sites are numbered by element in the order of the structure's list, and are given only where an element's atoms differ by 0.05 e or more.", "A Bader charge is not an oxidation state: in a salt it's usually smaller, and in an alloy it also counts how the atoms share the space.", "Our own script averages the atoms' charges, and gives any maximum of the density on a bond between two like atoms of a non-metal or metalloid to those atoms.", "Electrons between the atoms, as in an electride, count as an atom's unless the density has a maximum there."], "structure": {"cell": {"a": 4.418, "c": 17.735}, "sites": [["Mg", "2a", 0, 0, 0], ["Mg", "4e", 0, 0, 0.2483], ["Mg", "8g", 0, 0.5, 0.1198], ["Al", "2b", 0, 0, 0.5]], "relaxed_in": "r²SCAN", "starting_structure": "a calculated one from the Alexandria database"}, "values": {"mean_charges_e": {"Mg": 0.56, "Al": -3.94}, "charges_of_unlike_sites_e": {"Mg1": 1.18, "Mg2": 0.03, "Mg3": 0.68}, "mean_basin_volumes_Å3": {"Mg": 16.6, "Al": 57.2}}, "ground_state": {"method": "r²SCAN", "program": "our DFT code", "energy_above_hull_meV_per_atom": 23, "magnetic_order": "none"}, "run_times": {"this_property": ["Our DFT code, r²SCAN single point with Bader charges (8 atoms, 512 k-points): 20 s on 4 vCPUs (AMD EPYC)."]}}